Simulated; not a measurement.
{"formula": "Ti3Ni12Al", "space_group": "P4/mmm", "property": "orbital make-up of the electronic states", "method": {"name": "r²SCAN, with Löwdin's projections of the states", "program": "our DFT code", "known_error": "In our tests on 61 crystals, our DFT code and VASP agreed within 0.05 eV on a centre and 1 point on a share nine times in ten, but another choice of orbitals often changes a share by 10 to 60% of itself, and typically moves a centre by 0.1 eV, or by 0.3 for an early metal's d and 0.7 for a metal's p."}, "notes": ["Our DFT code projects the states on free atoms' orbitals, made orthogonal by Löwdin's method, and our own script averages over energy, so counts and shares are approximate.", "A shell's centre is the mean energy of the middle 80% of its filled states, over all its element's atoms, and its marks are the means around their 10% and 90% points. Its count includes its share of the bonds, so a formally empty shell has one too.", "Energies are from the Fermi level, and states are counted down to −12 eV, or −17 for Ti 3d and Al 3p. A shell may have gaps between its marks, so its centre is a mean and needn't be a level. Weight in a distant band can pull a mark far out, and the centre too.", "Densities of states are of both spins, and are converged to about 5%, except beside narrow peaks and in dips. Those at the Fermi level are averaged over about 0.1 eV, so beside a steep edge they take in its tail.", "The rest of the states lies in shells that aren't named, such as most elements' outer s, or in no orbital, as between the atoms. Most metals' empty p shells aren't projected on, so their neighbours' counts and shares take in part of that weight."], "caution": "The crystal's structure or ground state is in some doubt; see the notes after the results.", "structure": {"cell": {"a": 3.564, "c": 14.186}, "sites": [["Ti", "1a", 0, 0, 0], ["Ti", "2g", 0, 0, 0.2541], ["Ni", "1c", 0.5, 0.5, 0], ["Ni", "1d", 0.5, 0.5, 0.5], ["Ni", "2h", 0.5, 0.5, 0.2513], ["Ni", "4i", 0, 0.5, 0.1257], ["Ni", "4i", 0, 0.5, 0.3771], ["Al", "1b", 0, 0, 0.5]], "relaxed_in": "r²SCAN", "starting_structure": "a calculated one from the Alexandria database"}, "values": {"filled_shells": {"Ti 3d": {"electrons_per_atom": 3.0, "centre_eV": -2.82, "lower_mark_eV": -4.7, "upper_mark_eV": -1.0}, "Ni 3d": {"electrons_per_atom": 8.9, "centre_eV": -2.11, "lower_mark_eV": -3.8, "upper_mark_eV": -0.7}, "Al 3p": {"electrons_per_atom": 2.5, "centre_eV": -4.29, "lower_mark_eV": -7.1, "upper_mark_eV": -1.6}}, "states_at_the_fermi_level_per_eV_per_atom": 0.36, "mean_states_per_eV_per_atom_in_ranges_from_the_fermi_level": {"−1.5 to 0 eV": 1.65, "−0.3 to 0 eV": 0.72, "0 to 0.3 eV": 0.16, "0 to 1.5 eV": 0.85}, "shares_at_the_fermi_level_percent": {"Ni 3d": 83, "Ti 3d": 7, "Al 3p": 2, "the rest": 9}, "states_at_the_fermi_level_per_eV_per_atom_of_its_element": {"Ti 3d": 0.13, "Ni 3d": 0.4, "Al 3p": 0.094}}, "ground_state": {"method": "r²SCAN", "program": "our DFT code", "energy_above_hull_meV_per_atom": 1, "magnetic_order": "ferromagnetic", "kind_of_order_is_decided_in_this_method": false}, "notes_on_the_results": {"notes": ["Within 1.5 eV of the Fermi level the density of states, per eV and atom and averaged over about 0.1 eV, is highest (2.79) at −1.30 eV. Within 1.5 eV of the Fermi level it is lowest (0.086) at +0.30 eV.", "The remaining notes are on the crystal's structure and ground state.", "The magnetic order is undecided, since no order with opposed spins was tried. DFT often gives a metal weak moments that the real one lacks, so this one's may not be real."]}, "run_times": {"this_property": ["Our DFT code, r²SCAN single point with density of states (16 atoms, 300 k-points, 1,620-point k-mesh for the density of states, spin-polarised): 68 s on 16 vCPUs (AMD EPYC)."]}}